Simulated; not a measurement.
{"formula": "LaThN2I", "space_group": "P2_1/m", "property": "electric field gradients and quadrupole couplings", "method": {"name": "r²SCAN+rVV10", "program": "dft", "known_error": "In our tests on 74 crystals, 83 quadrupole couplings of various elements lay typically 10% from the measured ones, and within 25% four times in five, though small ones can be far off."}, "notes": ["The gradients are for atoms at rest. Vzz is the tensor's principal value of largest size. A coupling is the size of eQVzz/h, for the isotope's tabulated quadrupole moment Q (Stone, IAEA, INDC(NDS)-0833, 2021). A site's number counts its element's sites in the structure's order.", "Spin–orbit coupling is left out, which can move the gradients at and beside Th and I. In our tests it moved some heavy elements' by next to nothing, and Bi's in Bi₂Se₃ by over half.", "We haven't compared a gradient at Th with measurement, so the known error doesn't cover it.", "The remaining notes are on the crystal's structure and ground state.", "The gap in r²SCAN+rVV10 is typically 20 to 30% too narrow, by our tests."], "caution": "Some of these results are doubtful; see the notes after them.", "structure": {"cell": {"a": 7.46, "b": 4.282, "c": 8.322, "beta": 105.96}, "sites": [["La", "2e", 0.1529, 0.25, 0.4177], ["Th", "2e", 0.1426, 0.25, 0.9066], ["N", "2e", 0.9845, 0.25, 0.112], ["N", "2e", 0.9955, 0.25, 0.633], ["I", "2e", 0.5429, 0.25, 0.2542]], "relaxed_in": "r²SCAN+rVV10", "starting_structure": "a calculated one from the Alexandria database"}, "values": {"sites": {"La": {"Vzz_1e21_V_per_m2": 14.9, "asymmetry": 0.2, "isotope": "139La", "quadrupole_coupling_size_MHz": 74.4, "highest_NQR_line_MHz": 15.9}, "Th": {"Vzz_1e21_V_per_m2": 45.1, "asymmetry": 0.08, "isotope": "229Th", "quadrupole_coupling_size_MHz": 3394, "highest_NQR_line_MHz": 1017}, "N1": {"Vzz_1e21_V_per_m2": 1.64, "asymmetry": 0.19, "isotope": "14N", "quadrupole_coupling_size_MHz": 0.811, "highest_NQR_line_MHz": 0.646}, "N2": {"Vzz_1e21_V_per_m2": 1.44, "asymmetry": 0.91, "isotope": "14N", "quadrupole_coupling_size_MHz": 0.711, "highest_NQR_line_MHz": 0.694}, "I": {"Vzz_1e21_V_per_m2": 6.17, "asymmetry": 0.6, "Vzz_axis": "along c", "isotope": "127I", "quadrupole_coupling_size_MHz": 103, "highest_NQR_line_MHz": 29.0}}}, "ground_state": {"method": "r²SCAN+rVV10", "program": "dft", "energy_above_hull_meV_per_atom": 10, "magnetic_order": "none"}, "notes_on_the_results": {"notes": ["By Löwdin's projections, I's p orbital along the axis of Vzz holds 1.79 electrons, and the two across it 1.79 each on average. These counts move charge from anions to cations, so they compare only between sites with like neighbours, and to about 0.03 electron. In our tests an imbalance of under 0.2 electron followed the gradient poorly.", "Where the asymmetry is near 1, Vzz's sign and axis say little.", "The remaining notes are on the crystal's structure and ground state.", "The crystal lies 10 meV per atom above another structure of this formula, one from our own calculations in space group I4mm."]}, "run_times": {"this_property": ["r²SCAN+rVV10 single point with electric field gradients (10 atoms, 160 k-points): 23 s on 16 vCPUs (Intel Xeon).", "r²SCAN+rVV10 single point (10 atoms, 160 k-points): 11 s on 16 vCPUs (AMD EPYC).", "Together these used 9.1 vCPU-minutes."]}}